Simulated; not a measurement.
{"formula": "LaMnO3", "space_group": "Pnma", "property": "phonon spectrum", "method": {"name": "harmonic phonons by finite displacements in r²SCAN+U", "program": "Our DFT code for the forces and phonopy 4.13 for the interpolation, with our own scripts for the force constants and sums", "known_error": "In our tests of r²SCAN, 11 of 136 crystals with a measured structure had an imaginary mode, and in 7 crystals whose lowest mode was at 20i to 73i cm⁻¹, VASP's lay within 9 cm⁻¹ of it."}, "notes": ["The force constants are from frozen waves at 8 distinct wavevectors, on a superlattice that is at least 11 Å across.", "The electrons are smeared by 0.15 eV, which weakens any anomaly that comes from the Fermi surface.", "The zone's boundary is listed only where a wave doubles the cell.", "r²SCAN can invent an imaginary mode in a magnetic metal: in our test it gave a stable ferromagnet (hcp Co) a large one, in two programs.", "The k-points can move a metal's low modes far: in our tests a denser mesh raised one by half in one metal, and made a large imaginary one real in another.", "The dispersion's lines are in the reciprocal axes of the conventional cell, and run from Γ up to the wave that doubles the primitive cell. A point with * is interpolated, which is least sure for the lowest branches, and can make a real mode imaginary.", "A negative frequency is an imaginary one.", "Wavevectors q are in the reciprocal axes of the conventional cell.", "The remaining notes are on the crystal's structure and ground state.", "r²SCAN+U can choose the wrong magnetic order, or give one to a crystal that really has none."], "caution": "Some of these results are doubtful; see the notes after them.", "structure": {"cell": {"a": 5.56, "b": 7.865, "c": 5.548}, "sites": [["La", "4c", 0.0297, 0.25, 0.4934], ["Mn", "4a", 0, 0, 0], ["O", "4c", 0.4876, 0.25, 0.5728], ["O", "8d", 0.2181, 0.5391, 0.722]], "relaxed_in": "r²SCAN+U (U = 1.7 eV on Mn)", "starting_structure": "a measured one from the Crystallography Open Database"}, "values": {"has_imaginary_modes": true, "most_imaginary_frequency_cm-1": -121, "most_imaginary_at": "Γ", "highest_frequency_cm-1": 561, "optical_frequencies_at_gamma_cm-1": [-121, -111, -52, 59, 74, 82, 90, 122, 126, 128, 132, 134, 134, 150, 155, 158, 163, 166, 174, 174, 175, 180, 204, 230, 246, 248, 270, 271, 281, 289, 300, 304, 305, 325, 329, 331, 332, 338, 343, 345, 346, 346, 348, 368, 391, 403, 406, 407, 413, 480, 496, 516, 530, 534, 536, 544, 556], "frequencies_at_zone_boundary_cm-1": {"q = (0, 0, 1/2)": [-70, -70, 74, 74, 97, 97, 99, 99, 112, 112, 122, 122, 130, 130, 173, 173, 173, 173, 193, 193, 200, 200, 218, 218, 230, 230, 258, 258, 276, 276, 293, 293, 316, 316, 338, 338, 343, 343, 346, 346, 359, 359, 376, 376, 383, 383, 440, 440, 442, 442, 466, 466, 472, 472, 487, 487, 507, 507, 528, 528], "q = (1/2, 0, 1/2)": [56, 56, 72, 72, 73, 73, 103, 103, 113, 113, 113, 113, 116, 116, 141, 141, 176, 176, 181, 181, 193, 193, 206, 206, 231, 231, 255, 255, 259, 259, 278, 278, 278, 278, 296, 296, 315, 315, 335, 335, 336, 336, 350, 350, 350, 350, 394, 394, 395, 395, 479, 479, 503, 503, 523, 523, 533, 533, 541, 541], "q = (0, 1/2, 0)": [56, 56, 58, 58, 109, 109, 111, 111, 124, 124, 130, 130, 144, 144, 159, 159, 169, 169, 171, 171, 189, 189, 196, 196, 205, 205, 257, 257, 276, 276, 284, 284, 299, 299, 320, 320, 329, 329, 340, 340, 346, 346, 357, 357, 395, 395, 406, 406, 436, 436, 444, 444, 458, 458, 474, 474, 533, 533, 550, 550], "q = (1/2, 0, 0)": [65, 65, 79, 79, 91, 91, 98, 98, 115, 115, 125, 125, 132, 132, 172, 172, 190, 190, 200, 200, 202, 202, 213, 213, 263, 263, 267, 267, 291, 291, 299, 299, 324, 324, 329, 329, 336, 336, 338, 338, 375, 375, 383, 383, 389, 389, 446, 446, 451, 451, 459, 459, 461, 461, 468, 468, 486, 486, 527, 527], "q = (1/2, 1/2, 1/2)": [78, 78, 78, 78, 101, 101, 101, 101, 109, 109, 109, 109, 135, 135, 135, 135, 195, 195, 195, 195, 214, 214, 214, 214, 227, 227, 227, 227, 280, 280, 280, 280, 305, 305, 305, 305, 340, 340, 340, 340, 366, 366, 366, 366, 376, 376, 376, 376, 451, 451, 451, 451, 492, 492, 492, 492, 535, 535, 535, 535], "q = (0, 1/2, 1/2)": [82, 82, 87, 87, 97, 97, 109, 109, 114, 114, 122, 122, 168, 168, 177, 177, 194, 194, 199, 199, 218, 218, 229, 229, 254, 254, 258, 258, 309, 309, 322, 322, 323, 323, 337, 337, 352, 352, 360, 360, 370, 370, 377, 377, 432, 432, 434, 434, 437, 437, 448, 448, 465, 465, 473, 473, 504, 504, 507, 507], "q = (1/2, 1/2, 0)": [82, 82, 82, 82, 95, 95, 95, 95, 125, 125, 125, 125, 177, 177, 177, 177, 197, 197, 197, 197, 247, 247, 247, 247, 273, 273, 273, 273, 305, 305, 305, 305, 329, 329, 329, 329, 362, 362, 362, 362, 383, 383, 383, 383, 432, 432, 432, 432, 446, 446, 446, 446, 464, 464, 464, 464, 484, 484, 484, 484]}, "dispersion_cm-1": {"(ζ, 0, 0)": {"ζ = 0": [-121, -111, -52, 0, 0, 0, 59, 74, 82, 90, 122, 126, 128, 132, 134, 134, 150, 155, 158, 163, 166, 174, 174, 175, 180, 204, 230, 246, 248, 270, 271, 281, 289, 300, 304, 305, 325, 329, 331, 332, 338, 343, 345, 346, 346, 348, 368, 391, 403, 406, 407, 413, 480, 496, 516, 530, 534, 536, 544, 556], "ζ = 1/4*": [-73, 46, 47, 67, 76, 86, 97, 104, 110, 116, 127, 128, 130, 138, 154, 167, 171, 172, 179, 185, 189, 211, 214, 216, 222, 244, 250, 254, 268, 284, 284, 299, 304, 305, 313, 321, 324, 333, 335, 340, 342, 345, 348, 356, 356, 380, 382, 387, 400, 406, 410, 426, 486, 491, 519, 525, 528, 529, 530, 532], "ζ = 1/2": [65, 65, 79, 79, 91, 91, 98, 98, 115, 115, 125, 125, 132, 132, 172, 172, 190, 190, 200, 200, 202, 202, 213, 213, 263, 263, 267, 267, 291, 291, 299, 299, 324, 324, 329, 329, 336, 336, 338, 338, 375, 375, 383, 383, 389, 389, 446, 446, 451, 451, 459, 459, 461, 461, 468, 468, 486, 486, 527, 527]}, "(0, ζ, 0)": {"ζ = 0": [-121, -111, -52, 0, 0, 0, 59, 74, 82, 90, 122, 126, 128, 132, 134, 134, 150, 155, 158, 163, 166, 174, 174, 175, 180, 204, 230, 246, 248, 270, 271, 281, 289, 300, 304, 305, 325, 329, 331, 332, 338, 343, 345, 346, 346, 348, 368, 391, 403, 406, 407, 413, 480, 496, 516, 530, 534, 536, 544, 556], "ζ = 1/4*": [20, 25, 64, 71, 76, 77, 90, 94, 121, 125, 126, 126, 130, 134, 147, 158, 161, 163, 167, 171, 176, 181, 183, 193, 210, 227, 231, 247, 256, 260, 281, 285, 293, 299, 303, 310, 326, 331, 331, 339, 339, 345, 349, 352, 360, 362, 380, 392, 399, 410, 412, 425, 472, 487, 512, 523, 531, 535, 546, 555], "ζ = 1/2": [56, 56, 58, 58, 109, 109, 111, 111, 124, 124, 130, 130, 144, 144, 159, 159, 169, 169, 171, 171, 189, 189, 196, 196, 205, 205, 257, 257, 276, 276, 284, 284, 299, 299, 320, 320, 329, 329, 340, 340, 346, 346, 357, 357, 395, 395, 406, 406, 436, 436, 444, 444, 458, 458, 474, 474, 533, 533, 550, 550]}, "(0, 0, ζ)": {"ζ = 0": [-121, -111, -52, 0, 0, 0, 59, 74, 82, 90, 122, 126, 128, 132, 134, 134, 150, 155, 158, 163, 166, 174, 174, 175, 180, 204, 230, 246, 248, 270, 271, 281, 289, 300, 304, 305, 325, 329, 331, 332, 338, 343, 345, 346, 346, 348, 368, 391, 403, 406, 407, 413, 480, 496, 516, 530, 534, 536, 544, 556], "ζ = 1/4*": [-104, -31, 45, 61, 79, 89, 96, 97, 116, 118, 127, 128, 133, 135, 147, 161, 162, 164, 168, 179, 187, 208, 219, 224, 233, 236, 240, 241, 244, 270, 279, 280, 297, 305, 322, 324, 328, 333, 339, 341, 341, 343, 347, 361, 365, 375, 379, 386, 392, 402, 410, 449, 496, 500, 515, 516, 520, 533, 536, 548], "ζ = 1/2": [-70, -70, 74, 74, 97, 97, 99, 99, 112, 112, 122, 122, 130, 130, 173, 173, 173, 173, 193, 193, 200, 200, 218, 218, 230, 230, 258, 258, 276, 276, 293, 293, 316, 316, 338, 338, 343, 343, 346, 346, 359, 359, 376, 376, 383, 383, 440, 440, 442, 442, 466, 466, 472, 472, 487, 487, 507, 507, 528, 528]}}, "density_of_states": {"bin_width_cm-1": 40, "percent_of_modes": [0, 4, 10, 7, 12, 8, 8, 8, 13, 10, 3, 5, 7, 5, 0], "percent_imaginary": 0.2}, "mean_frequency_cm-1": null, "zero_point_energy_meV_per_atom": null, "vibrational_entropy_J_per_K_mol_atoms": null, "isochoric_heat_capacity_J_per_K_mol_atoms": null}, "measured": ["Measured: highest zone-centre phonon 612.3 cm⁻¹ (polycrystal, 295 K, polarized micro-Raman)."], "ground_state": {"method": "r²SCAN+U", "program": "our DFT code", "energy_above_hull_meV_per_atom": 0, "magnetic_order": "ferromagnetic", "kind_of_order_is_decided_in_this_method": false}, "notes_on_the_results": {"notes": ["The imaginary modes weren't calculated again with more k-points, although too few can make one where the bands are steep.", "There are imaginary modes at 2 of the 8 wavevectors that were calculated. The lowest calculated mode is 121i cm⁻¹ at Γ. It has 100% of its kinetic energy on O, and moves the atoms mostly along b. O moves furthest. So the crystal, as calculated, would distort at 0 K, unless zero-point motion prevents it. Heat can make such a structure stable, which harmonic phonons can't show.", "The sums over the modes don't count as values, since they need every mode to be real. With every imaginary mode, which is 0.2% of all, taken as a real one of the same size, the sums over the zone give a mean frequency of 282 cm⁻¹, a zero-point energy of 52.5 meV per atom, and at 298 K an entropy of 23.1 and a heat capacity of 21.0 J/(K·mol of atoms).", "It's calculated as a metal, without LO–TO splitting, so if the real crystal has a gap, the top of each band of modes may be too low.", "The forces are those of its calculated ferromagnetic order at 0 K.", "The remaining notes are on the crystal's structure and ground state.", "A state with opposed spins, which keeps the starting structure's unequal bonds, lies a little higher, and the real crystal may be in it.", "The crystal comes out as a metal with its U, which suits insulators: a U favours moments, and an order of charges or orbitals that would open a gap can be missed."]}, "run_times": {"this_property": ["Our DFT code, r²SCAN+U single point, 81 runs (spin-polarised): from 26 s (20 atoms, 192 k-points) to 5.3 min (40 atoms, 96 k-points) on 16 vCPUs (AMD EPYC), summing to 3.5 h.", "phonopy, phonon spectrum and thermal properties from given force constants (20 atoms): 3 s on 4 vCPUs (AMD EPYC).", "phonopy, phonon density of states from given force constants (20 atoms): 2 s on 4 vCPUs (AMD EPYC).", "phonopy, phonon dispersion from given force constants (20 atoms): 2 s on 4 vCPUs (AMD EPYC).", "Together these used 55 vCPU-hours."]}}